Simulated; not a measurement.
{"series": "H that takes the H off one passivated site (at H102, a dangling bond on Si, backed by two Si and one O) in a stack of HfO₂/SiO₂ on Si(001), by that H", "what_changes": "that H", "about": "These values are gathered from the members' own records, and the series may have further members that aren't given here. A pair of members is compared in the methods that have both. The methods disagree on it if two put it in opposite orders, each by more than any stated margin, and it's otherwise too close to tell if one is within that margin. Signs are counted likewise. A percentage is null where the mean size is within the margin. Agreement between methods doesn't show that they're right.", "quantities": [{"quantity": "the barrier from the start, in eV", "methods_and_checks": ["Plane-wave PAW DFT, with waves that fade out about a cutoff of 510 eV and end at 561, the one k-point (¼, ¼, ¼) and 0.01 eV of Gaussian smearing. A learned potential proposed each route, and r²SCAN and HSE06 each relaxed its ends and its elastic band, unless a member's note says otherwise. The other hybrids are single points on HSE06's path, and the other functionals on r²SCAN's. Each member has its own lowest route, so the partner atoms can differ, as well as what the series changes. A route has a start and an end. Each is this route's own local minimum, with the reactants or the products side by side, and their lowest form can lie well under it. A site alone was relaxed once from the clean stack's structure, with no search for lower forms. Against 10 measured activation energies of H₂'s reaction with dangling bonds and of the H's loss, with zero-point terms, HSE06 was 0.35 eV off on average (16% of their size). That missed our marks, but beat predicting no change between like cases. The others' mean misses were: HISS 0.36 eV (17%), r²SCAN 0.39 eV (18%). At the Si and Ge of a channel, its barriers counted from H₂ in the gas were on average 0.33 eV too low (21%), and its energies to free an H atom 0.48 eV too high (18%). Some of the measured barriers count from H₂ dissolved in the oxide, which could move that first error by 0.1 eV (6%) either way. Those are all in Si, SiGe, SiC or SiO₂, and no other material's, passivant's or step's energy was checked. For HfO₂/SiO₂ on Si(001), the HSE06 barrier for holes from Si into amorphous SiO₂, as a mean over its interfaces, is 0.61 eV (14%) under the median of 4 laboratories' measurements. For HfO₂/SiO₂ on Si(001), the HSE06 barrier for holes from amorphous HfO₂ into amorphous SiO₂, as a mean over its interfaces, is 0.54 eV (53%) under the median of 2 laboratories' measurements. For HfO₂/SiO₂ on Si(001), the HSE06 barrier for electrons from the valence edge of Si into amorphous SiO₂, as a mean over its interfaces, is 0.63 eV (15%) under the median of 2 laboratories' measurements. "], "members": [{"member": "H in a bond of the channel, with the charge +1", "note": "The step is Si–H + H in a bond of the channel → bare Si + H₂, in a cell of charge +1. In r²SCAN another route's start, with the reactants placed otherwise, lies 0.30 eV under this one's, so the barrier from there is that much higher.", "HSE06": 0.91, "HISS": 1.06, "r²SCAN": 0.89}, {"member": "a proton on an anion", "note": "The step is Si–H + H on an anion → bare Si + H₂, in a cell of charge +1.", "HSE06": 0.29, "HISS": 0.35, "r²SCAN": 0.21}], "agreement": {"margin": 0.05, "all methods": {"on_each_member's_sign": {"agree": 2, "disagree": 0}, "on_each_pair's_order": {"agree": 1, "disagree": 0}}, "HISS against HSE06": {"on_each_member's_sign": {"agree": 2, "disagree": 0}, "on_each_pair's_order": {"agree": 1, "disagree": 0}, "mean_difference": 0.105, "mean_absolute_difference_as_percent_of_the_mean_size": 17.5, "mean_absolute_difference_in_changes_between_members_as_percent_of_their_mean_size": 14.5}, "r²SCAN against HSE06": {"on_each_member's_sign": {"agree": 2, "disagree": 0}, "on_each_pair's_order": {"agree": 1, "disagree": 0}, "mean_difference": -0.05, "mean_absolute_difference_as_percent_of_the_mean_size": 8.3, "mean_absolute_difference_in_changes_between_members_as_percent_of_their_mean_size": 9.7}}}, {"quantity": "the reverse barrier, in eV", "methods_and_checks": ["Plane-wave PAW DFT, with waves that fade out about a cutoff of 510 eV and end at 561, the one k-point (¼, ¼, ¼) and 0.01 eV of Gaussian smearing. A learned potential proposed each route, and r²SCAN and HSE06 each relaxed its ends and its elastic band, unless a member's note says otherwise. The other hybrids are single points on HSE06's path, and the other functionals on r²SCAN's. Each member has its own lowest route, so the partner atoms can differ, as well as what the series changes. A route has a start and an end. Each is this route's own local minimum, with the reactants or the products side by side, and their lowest form can lie well under it. A site alone was relaxed once from the clean stack's structure, with no search for lower forms. Against 10 measured activation energies of H₂'s reaction with dangling bonds and of the H's loss, with zero-point terms, HSE06 was 0.35 eV off on average (16% of their size). That missed our marks, but beat predicting no change between like cases. The others' mean misses were: HISS 0.36 eV (17%), r²SCAN 0.39 eV (18%). At the Si and Ge of a channel, its barriers counted from H₂ in the gas were on average 0.33 eV too low (21%), and its energies to free an H atom 0.48 eV too high (18%). Some of the measured barriers count from H₂ dissolved in the oxide, which could move that first error by 0.1 eV (6%) either way. Those are all in Si, SiGe, SiC or SiO₂, and no other material's, passivant's or step's energy was checked. For HfO₂/SiO₂ on Si(001), the HSE06 barrier for holes from Si into amorphous SiO₂, as a mean over its interfaces, is 0.61 eV (14%) under the median of 4 laboratories' measurements. For HfO₂/SiO₂ on Si(001), the HSE06 barrier for holes from amorphous HfO₂ into amorphous SiO₂, as a mean over its interfaces, is 0.54 eV (53%) under the median of 2 laboratories' measurements. For HfO₂/SiO₂ on Si(001), the HSE06 barrier for electrons from the valence edge of Si into amorphous SiO₂, as a mean over its interfaces, is 0.63 eV (15%) under the median of 2 laboratories' measurements. "], "members": [{"member": "H in a bond of the channel, with the charge +1", "note": "The step is Si–H + H in a bond of the channel → bare Si + H₂, in a cell of charge +1. In r²SCAN another route's start, with the reactants placed otherwise, lies 0.30 eV under this one's, so the barrier from there is that much higher.", "HSE06": 0.72, "HISS": 0.78, "r²SCAN": 0.71}, {"member": "a proton on an anion", "note": "The step is Si–H + H on an anion → bare Si + H₂, in a cell of charge +1.", "HSE06": 0.19, "HISS": 0.19, "r²SCAN": 0.24}], "agreement": {"margin": 0.05, "all methods": {"on_each_member's_sign": {"agree": 2, "disagree": 0}, "on_each_pair's_order": {"agree": 1, "disagree": 0}}, "HISS against HSE06": {"on_each_member's_sign": {"agree": 2, "disagree": 0}, "on_each_pair's_order": {"agree": 1, "disagree": 0}, "mean_difference": 0.03, "mean_absolute_difference_as_percent_of_the_mean_size": 6.6, "mean_absolute_difference_in_changes_between_members_as_percent_of_their_mean_size": 11.3}, "r²SCAN against HSE06": {"on_each_member's_sign": {"agree": 2, "disagree": 0}, "on_each_pair's_order": {"agree": 1, "disagree": 0}, "mean_difference": 0.02, "mean_absolute_difference_as_percent_of_the_mean_size": 6.6, "mean_absolute_difference_in_changes_between_members_as_percent_of_their_mean_size": 11.3}}}, {"quantity": "the reaction energy, in eV", "methods_and_checks": ["Plane-wave PAW DFT, with waves that fade out about a cutoff of 510 eV and end at 561, the one k-point (¼, ¼, ¼) and 0.01 eV of Gaussian smearing. A learned potential proposed each route, and r²SCAN and HSE06 each relaxed its ends and its elastic band, unless a member's note says otherwise. The other hybrids are single points on HSE06's path, and the other functionals on r²SCAN's. Each member has its own lowest route, so the partner atoms can differ, as well as what the series changes. A route has a start and an end. Each is this route's own local minimum, with the reactants or the products side by side, and their lowest form can lie well under it. A site alone was relaxed once from the clean stack's structure, with no search for lower forms. Against 10 measured activation energies of H₂'s reaction with dangling bonds and of the H's loss, with zero-point terms, HSE06 was 0.35 eV off on average (16% of their size). That missed our marks, but beat predicting no change between like cases. The others' mean misses were: HISS 0.36 eV (17%), r²SCAN 0.39 eV (18%). At the Si and Ge of a channel, its barriers counted from H₂ in the gas were on average 0.33 eV too low (21%), and its energies to free an H atom 0.48 eV too high (18%). Some of the measured barriers count from H₂ dissolved in the oxide, which could move that first error by 0.1 eV (6%) either way. Those are all in Si, SiGe, SiC or SiO₂, and no other material's, passivant's or step's energy was checked. For HfO₂/SiO₂ on Si(001), the HSE06 barrier for holes from Si into amorphous SiO₂, as a mean over its interfaces, is 0.61 eV (14%) under the median of 4 laboratories' measurements. For HfO₂/SiO₂ on Si(001), the HSE06 barrier for holes from amorphous HfO₂ into amorphous SiO₂, as a mean over its interfaces, is 0.54 eV (53%) under the median of 2 laboratories' measurements. For HfO₂/SiO₂ on Si(001), the HSE06 barrier for electrons from the valence edge of Si into amorphous SiO₂, as a mean over its interfaces, is 0.63 eV (15%) under the median of 2 laboratories' measurements. "]}]}